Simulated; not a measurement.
{"material": "amorphous La₀.₆Al₀.₄O₁.₅ on Ge", "family": "amorphous insulators on silicon, germanium and other cubic channels", "design": {"channel": "Ge", "host": "La", "guest": "Al", "share": 0.4, "nitrogen": 0}, "what": "one periodic stack of amorphous La₀.₆Al₀.₄O₁.₅ and Ge(001), with two interfaces", "formula": "Al20La30Ge88O91", "method": "A stack is periodic, with two abrupt interfaces on Ge(001), and has no native oxide, interlayer, hydrogen or fixed charge. The insulator has just enough extra anions to take the electrons of the faces' cut bonds. The insulator was melted and quenched between the faces by the learned potential PET-MAD, with every mass set to 25 u, under restraints that keep the channel whole, its back bonds free of anions, the anions apart and the film unpolarised. Then r²SCAN relaxed it for up to about eight steps at one k-point, with the channel's inner planes held, and lined up the two sides by the potentials at their atoms. The insulator's edges are medians over 6 cells of the glass alone, which PET-MAD quenched and r²SCAN relaxed. They are from PBE0 with 1/ε∞ of exact exchange, in one snapshot of PET-MAD's zero-point and 300 K vibrations. The channel's edges are HSE06's at r²SCAN's lattice, with the valence edge raised as spin–orbit coupling raises r²SCAN's. The code is our DFT code, but for the channel's lattice and spin–orbit shift and the glass's ε∞, which are VASP's.", "check_against_measurements": {"summary": "This method failed its check, against internal photoemission from one group on 12 channels and photoemission from seven groups on silicon. Between channels, a change in the insulator's conduction edge over the channel's valence edge was 0.68 eV off (root mean square), where 0.5 was allowed and predicting no change gives 0.70. A change of insulator was 0.69 eV off for electrons, against 0.64, and 0.87 for holes, against 0.92. Without silica, both were about twice as far off as predicting no change. Against internal photoemission, the conduction edges of insulators other than silica lay 0.5 eV too low on silicon, on average, and 0.5 eV too high on germanium. Barriers for holes were 0.7 eV too high on average, and Al₂O₃'s and HfO₂'s on silicon 0.9 to 2.3 eV too high. Nine of the alloy channels weren't compared, SiGe among them. The channel's gap, which the barrier for electrons subtracts, is unchecked, as are the density, the permittivity and the bonds.", "properties": {}}, "caveats": ["The potential feels no long-range field, and it sets where the ions near the interface end up, and so the interface's dipole. Melting eight pairs again in r²SCAN moved their mean barriers by up to 0.7 eV, and the standard errors leave that out.", "A stack has a gap if r²SCAN gives it over 0.3 eV at its one k-point. The others are averaged in, and the mean is unsound if they are the majority.", "By our own rule, a cell is partly crystallised if its cations' strongest Bragg peak is over half a perfect crystal's. Glassy ones have 0.15 to 0.4 of it, and some lie between.", "The hybrid's gaps of these glasses can miss those of real films by about 2 eV either way. Silica's is 9.9 eV against a measured 8.9 (Afanas'ev and Stesmans, 2000)."], "against_photoemission": "This very pair wasn't compared. In the check's Hf₂La₂O₇ on Ge, the insulator's conduction edge over the channel's valence edge is 0.71 eV above one group's measured value, and the barrier for holes is 0.65 eV below what follows from that group's gap of the insulator. This design may miss by another amount.", "this_stack": {"electron_barrier_ev": 2.695, "hole_barrier_ev": 2.654, "r2scan_gap_at_one_k_point_ev": 0.941}, "mean_of_all_stacks": {"electron_barrier_ev": 3.033, "hole_barrier_ev": 2.317, "percent_with_a_gap": 90.0}, "partly_crystallised": false, "strongest_bragg_peak_of_the_cations": 0.265, "mean_atom_of_the_channel_faces": {"bonds_to_insulator_anions": 2.0, "bonds_to_insulator_cations": 0.0, "bonds_along_the_face": 0.0, "share_with_under_four_bonds": 0.0}, "largest_force_left_ev_angstrom": 0.253, "quench_ps": 13.8, "structure_from_learned_potential": {"lattice_angstrom": [[11.361, 0.0, 0.0], [0.0, 11.361, 0.0], [0.0, 0.0, 33.337]], "sites_fractional": [["Ge", 0.0408, 0.0255, 0.4255], ["Ge", 0.252, 0.2415, 0.4244], ["Ge", 0.0261, 0.5296, 0.4281], ["Ge", 0.2421, 0.7352, 0.4166], ["Ge", 0.5137, 0.0071, 0.4289], ["Ge", 0.7379, 0.2314, 0.4341], ["Ge", 0.5023, 0.5278, 0.4246], ["Ge", 0.72, 0.743, 0.4294], ["Ge", 0.1293, 0.3829, 0.3855], ["Ge", 0.3807, 0.1195, 0.3838], ["Ge", 0.1292, 0.8808, 0.3797], ["Ge", 0.3766, 0.6229, 0.3761], ["Ge", 0.6284, 0.3765, 0.3899], ["Ge", 0.8807, 0.1298, 0.3879], ["Ge", 0.6253, 0.8783, 0.3828], ["Ge", 0.8722, 0.631, 0.3886], ["Ge", 0.0014, 0.2545, 0.3432], ["Ge", 0.2551, 0.0031, 0.3394], ["Ge", 0.9951, 0.7522, 0.3421], ["Ge", 0.2488, 0.4963, 0.3388], ["Ge", 0.504, 0.2536, 0.3434], ["Ge", 0.7558, 0.0044, 0.3425], ["Ge", 0.5026, 0.7555, 0.3392], ["Ge", 0.7511, 0.501, 0.3444], ["Ge", 0.125, 0.125, 0.2982], ["Ge", 0.375, 0.375, 0.2982], ["Ge", 0.125, 0.625, 0.2982], ["Ge", 0.375, 0.875, 0.2982], ["Ge", 0.625, 0.125, 0.2982], ["Ge", 0.875, 0.375, 0.2982], ["Ge", 0.625, 0.625, 0.2982], ["Ge", 0.875, 0.875, 0.2982], ["Ge", 0.0, 0.0, 0.2556], ["Ge", 0.25, 0.25, 0.2556], ["Ge", 0.0, 0.5, 0.2556], ["Ge", 0.25, 0.75, 0.2556], ["Ge", 0.5, 0.0, 0.2556], ["Ge", 0.75, 0.25, 0.2556], ["Ge", 0.5, 0.5, 0.2556], ["Ge", 0.75, 0.75, 0.2556], ["Ge", 0.125, 0.375, 0.213], ["Ge", 0.375, 0.125, 0.213], ["Ge", 0.125, 0.875, 0.213], ["Ge", 0.375, 0.625, 0.213], ["Ge", 0.625, 0.375, 0.213], ["Ge", 0.875, 0.125, 0.213], ["Ge", 0.625, 0.875, 0.213], ["Ge", 0.875, 0.625, 0.213], ["Ge", 0.0, 0.25, 0.1704], ["Ge", 0.25, 0.0, 0.1704], ["Ge", 0.0, 0.75, 0.1704], ["Ge", 0.25, 0.5, 0.1704], ["Ge", 0.5, 0.25, 0.1704], ["Ge", 0.75, 0.0, 0.1704], ["Ge", 0.5, 0.75, 0.1704], ["Ge", 0.75, 0.5, 0.1704], ["Ge", 0.125, 0.125, 0.1278], ["Ge", 0.375, 0.375, 0.1278], ["Ge", 0.125, 0.625, 0.1278], ["Ge", 0.375, 0.875, 0.1278], ["Ge", 0.625, 0.125, 0.1278], ["Ge", 0.875, 0.375, 0.1278], ["Ge", 0.625, 0.625, 0.1278], ["Ge", 0.875, 0.875, 0.1278], ["Ge", 0.0018, 0.0016, 0.0862], ["Ge", 0.2543, 0.2457, 0.0857], ["Ge", 0.0024, 0.4968, 0.0836], ["Ge", 0.2523, 0.7503, 0.0835], ["Ge", 0.5051, 0.9951, 0.0829], ["Ge", 0.7555, 0.2454, 0.0839], ["Ge", 0.4982, 0.5018, 0.0851], ["Ge", 0.7546, 0.7437, 0.0865], ["Ge", 0.1317, 0.3684, 0.0426], ["Ge", 0.38, 0.1256, 0.0414], ["Ge", 0.1326, 0.8879, 0.0437], ["Ge", 0.3747, 0.6233, 0.0398], ["Ge", 0.6305, 0.3779, 0.0454], ["Ge", 0.8821, 0.1179, 0.0408], ["Ge", 0.6331, 0.8594, 0.0423], ["Ge", 0.873, 0.6215, 0.0414], ["Ge", 0.0221, 0.2308, 0.9987], ["Ge", 0.2355, 0.0287, 0.9973], ["Ge", 0.0059, 0.7581, 0.0069], ["Ge", 0.2799, 0.4661, 0.9995], ["Ge", 0.5003, 0.2664, 0.0022], ["Ge", 0.7838, 0.9591, 0.0014], ["Ge", 0.5217, 0.7243, 0.9978], ["Ge", 0.7254, 0.5141, 0.9986], ["Al", 0.7814, 0.5632, 0.7982], ["O", 0.321, 0.7301, 0.5337], ["O", 0.1052, 0.5136, 0.8858], ["O", 0.6418, 0.2453, 0.6904], ["O", 0.2101, 0.7406, 0.6066], ["La", 0.5087, 0.7308, 0.857], ["O", 0.3172, 0.8597, 0.736], ["O", 0.6036, 0.6265, 0.5499], ["O", 0.3545, 0.6174, 0.9051], ["O", 0.8436, 0.498, 0.5805], ["O", 0.1335, 0.1357, 0.9784], ["Al", 0.6792, 0.7995, 0.7843], ["Al", 0.3529, 0.6103, 0.7686], ["O", 0.0391, 0.4211, 0.7114], ["O", 0.018, 0.2389, 0.6516], ["O", 0.3297, 0.2802, 0.4702], ["O", 0.803, 0.8739, 0.7633], ["O", 0.7753, 0.4448, 0.9555], ["La", 0.002, 0.4396, 0.5392], ["O", 0.1439, 0.9185, 0.673], ["La", 0.9902, 0.669, 0.8548], ["O", 0.0363, 0.6494, 0.5455], ["O", 0.4142, 0.9, 0.8802], ["O", 0.1305, 0.5014, 0.5987], ["O", 0.1999, 0.6074, 0.7616], ["O", 0.4098, 0.525, 0.4676], ["O", 0.2694, 0.5561, 0.6643], ["La", 0.8952, 0.9851, 0.8252], ["O", 0.3777, 0.1585, 0.5491], ["O", 0.1454, 0.1374, 0.4468], ["Al", 0.9561, 0.1918, 0.6064], ["La", 0.1919, 0.1594, 0.5214], ["O", 0.6976, 0.3309, 0.8825], ["O", 0.4901, 0.3903, 0.5316], ["La", 0.1722, 0.3646, 0.6637], ["O", 0.599, 0.7586, 0.7415], ["O", 0.6105, 0.413, 0.6083], ["O", 0.2983, 0.9971, 0.9505], ["O", 0.935, 0.0375, 0.6105], ["O", 0.9043, 0.4978, 0.8202], ["O", 0.6205, 0.0844, 0.8855], ["Al", 0.9103, 0.759, 0.756], ["O", 0.0985, 0.0027, 0.8329], ["O", 0.5899, 0.8909, 0.8123], ["O", 0.0044, 0.787, 0.7964], ["La", 0.5553, 0.1762, 0.5144], ["Al", 0.4187, 0.5673, 0.6718], ["O", 0.7642, 0.2331, 0.4855], ["Al", 0.084, 0.6526, 0.5961], ["O", 0.3053, 0.3266, 0.6068], ["O", 0.9117, 0.1572, 0.8683], ["O", 0.4848, 0.4289, 0.6825], ["La", 0.776, 0.1941, 0.9224], ["O", 0.4928, 0.9725, 0.4801], ["Al", 0.555, 0.8018, 0.6405], ["O", 0.3375, 0.3827, 0.8826], ["O", 0.4971, 0.8903, 0.6815], ["La", 0.1357, 0.9487, 0.6047], ["O", 0.5962, 0.6458, 0.4429], ["O", 0.4072, 0.3834, 0.983], ["La", 0.6623, 0.5615, 0.7107], ["O", 0.875, 0.8702, 0.8775], ["Al", 0.2544, 0.4999, 0.9013], ["O", 0.45, 0.4924, 0.7736], ["La", 0.079, 0.4237, 0.7765], ["La", 0.6576, 0.0529, 0.734], ["O", 0.1698, 0.9702, 0.537], ["La", 0.9963, 0.5057, 0.9456], ["O", 0.9747, 0.7339, 0.6217], ["O", 0.5596, 0.2243, 0.9555], ["O", 0.825, 0.6267, 0.7518], ["O", 0.1278, 0.6479, 0.443], ["O", 0.5467, 0.6516, 0.6577], ["Al", 0.3706, 0.1874, 0.6009], ["O", 0.2531, 0.328, 0.7972], ["La", 0.8058, 0.2876, 0.8221], ["Al", 0.3351, 0.291, 0.8404], ["O", 0.3916, 0.5547, 0.5877], ["O", 0.7225, 0.8155, 0.476], ["O", 0.9996, 0.9523, 0.4693], ["La", 0.817, 0.9833, 0.5053], ["La", 0.4889, 0.7572, 0.4995], ["O", 0.2091, 0.47, 0.953], ["La", 0.4107, 0.2959, 0.7456], ["O", 0.7183, 0.0122, 0.9583], ["O", 0.5511, 0.5247, 0.8554], ["La", 0.8763, 0.286, 0.6996], ["O", 0.6812, 0.4491, 0.7854], ["Al", 0.3662, 0.4102, 0.4995], ["O", 0.9851, 0.7665, 0.7115], ["Al", 0.2709, 0.4541, 0.5806], ["La", 0.1781, 0.7187, 0.6969], ["La", 0.7995, 0.7063, 0.5749], ["O", 0.404, 0.6522, 0.7182], ["O", 0.4715, 0.8042, 0.9571], ["O", 0.8959, 0.8569, 0.978], ["O", 0.0758, 0.9158, 0.924], ["La", 0.2559, 0.7913, 0.924], ["O", 0.3865, 0.7179, 0.804], ["La", 0.5428, 0.4222, 0.9129], ["Al", 0.4585, 0.7999, 0.7237], ["O", 0.6762, 0.0648, 0.552], ["Al", 0.35, 0.7122, 0.5846], ["O", 0.9283, 0.2792, 0.7672], ["O", 0.8855, 0.854, 0.5442], ["O", 0.6152, 0.1269, 0.4408], ["O", 0.8122, 0.2596, 0.6117], ["Al", 0.7691, 0.4119, 0.6152], ["O", 0.9343, 0.6845, 0.9213], ["O", 0.2396, 0.4204, 0.5298], ["O", 0.9815, 0.463, 0.4719], ["O", 0.4637, 0.0992, 0.7496], ["O", 0.7765, 0.4555, 0.6667], ["Al", 0.5603, 0.3212, 0.6526], ["O", 0.4568, 0.809, 0.6007], ["O", 0.3175, 0.1459, 0.8575], ["La", 0.1344, 0.0898, 0.8908], ["O", 0.2738, 0.2287, 0.704], ["O", 0.5084, 0.1954, 0.6254], ["O", 0.1728, 0.7564, 0.8621], ["Al", 0.5436, 0.4435, 0.812], ["Al", 0.9399, 0.8416, 0.9238], ["O", 0.1057, 0.6793, 0.9775], ["O", 0.0355, 0.2331, 0.5627], ["O", 0.3094, 0.8019, 0.4576], ["La", 0.6962, 0.0772, 0.6197], ["La", 0.509, 0.0062, 0.9341], ["O", 0.801, 0.0567, 0.6847], ["O", 0.2815, 0.0795, 0.6231], ["La", 0.9052, 0.8904, 0.6649], ["O", 0.7172, 0.1201, 0.7942], ["O", 0.9669, 0.2839, 0.9534], ["La", 0.2113, 0.8476, 0.8057], ["La", 0.1339, 0.7923, 0.5056], ["O", 0.7174, 0.6888, 0.8193], ["O", 0.7039, 0.846, 0.6301], ["La", 0.5116, 0.0689, 0.8304], ["Al", 0.5353, 0.4984, 0.5681], ["O", 0.4865, 0.2983, 0.8197], ["La", 0.3161, 0.0316, 0.6917], ["O", 0.6116, 0.6075, 0.9765]]}, "structure_after_r2scan": {"lattice_angstrom": [[11.361, 0.0, 0.0], [0.0, 11.361, 0.0], [0.0, 0.0, 33.337]], "sites_fractional": [["Ge", 0.0306, 0.0195, 0.4234], ["Ge", 0.2452, 0.2294, 0.4218], ["Ge", 0.0223, 0.5235, 0.4246], ["Ge", 0.2375, 0.7318, 0.4165], ["Ge", 0.5129, 0.0093, 0.4255], ["Ge", 0.7365, 0.2248, 0.4324], ["Ge", 0.4991, 0.5263, 0.4235], ["Ge", 0.719, 0.7343, 0.436], ["Ge", 0.1313, 0.3798, 0.3843], ["Ge", 0.3765, 0.1147, 0.381], ["Ge", 0.1255, 0.8762, 0.3795], ["Ge", 0.3757, 0.6238, 0.3757], ["Ge", 0.6294, 0.3765, 0.3903], ["Ge", 0.878, 0.1274, 0.3858], ["Ge", 0.6317, 0.873, 0.386], ["Ge", 0.8672, 0.6288, 0.3887], ["Ge", 0.0009, 0.2537, 0.342], ["Ge", 0.25, 0.9983, 0.3382], ["Ge", 0.9916, 0.7499, 0.3416], ["Ge", 0.2495, 0.4961, 0.338], ["Ge", 0.5033, 0.2533, 0.3431], ["Ge", 0.7535, 0.0006, 0.3419], ["Ge", 0.5048, 0.7565, 0.3398], ["Ge", 0.7489, 0.5002, 0.3434], ["Ge", 0.125, 0.125, 0.2982], ["Ge", 0.375, 0.375, 0.2982], ["Ge", 0.125, 0.625, 0.2982], ["Ge", 0.375, 0.875, 0.2982], ["Ge", 0.625, 0.125, 0.2982], ["Ge", 0.875, 0.375, 0.2982], ["Ge", 0.625, 0.625, 0.2982], ["Ge", 0.875, 0.875, 0.2982], ["Ge", 0.0, 0.0, 0.2556], ["Ge", 0.25, 0.25, 0.2556], ["Ge", 0.0, 0.5, 0.2556], ["Ge", 0.25, 0.75, 0.2556], ["Ge", 0.5, 0.0, 0.2556], ["Ge", 0.75, 0.25, 0.2556], ["Ge", 0.5, 0.5, 0.2556], ["Ge", 0.75, 0.75, 0.2556], ["Ge", 0.125, 0.375, 0.213], ["Ge", 0.375, 0.125, 0.213], ["Ge", 0.125, 0.875, 0.213], ["Ge", 0.375, 0.625, 0.213], ["Ge", 0.625, 0.375, 0.213], ["Ge", 0.875, 0.125, 0.213], ["Ge", 0.625, 0.875, 0.213], ["Ge", 0.875, 0.625, 0.213], ["Ge", 0.0, 0.25, 0.1704], ["Ge", 0.25, 0.0, 0.1704], ["Ge", 0.0, 0.75, 0.1704], ["Ge", 0.25, 0.5, 0.1704], ["Ge", 0.5, 0.25, 0.1704], ["Ge", 0.75, 0.0, 0.1704], ["Ge", 0.5, 0.75, 0.1704], ["Ge", 0.75, 0.5, 0.1704], ["Ge", 0.125, 0.125, 0.1278], ["Ge", 0.375, 0.375, 0.1278], ["Ge", 0.125, 0.625, 0.1278], ["Ge", 0.375, 0.875, 0.1278], ["Ge", 0.625, 0.125, 0.1278], ["Ge", 0.875, 0.375, 0.1278], ["Ge", 0.625, 0.625, 0.1278], ["Ge", 0.875, 0.875, 0.1278], ["Ge", 0.9984, 0.0038, 0.0869], ["Ge", 0.2507, 0.2488, 0.0858], ["Ge", 0.0012, 0.4973, 0.0837], ["Ge", 0.2523, 0.7492, 0.0836], ["Ge", 0.5043, 0.9955, 0.0835], ["Ge", 0.7538, 0.2456, 0.0845], ["Ge", 0.4947, 0.5041, 0.085], ["Ge", 0.7513, 0.7467, 0.086], ["Ge", 0.1252, 0.3666, 0.0406], ["Ge", 0.3769, 0.1259, 0.0433], ["Ge", 0.1259, 0.8849, 0.046], ["Ge", 0.3741, 0.6255, 0.037], ["Ge", 0.6228, 0.3737, 0.0468], ["Ge", 0.8798, 0.12, 0.0399], ["Ge", 0.627, 0.8597, 0.0405], ["Ge", 0.8703, 0.6215, 0.0423], ["Ge", 0.0233, 0.2218, 0.9949], ["Ge", 0.234, 0.0207, 0.0025], ["Ge", 0.9979, 0.762, 0.007], ["Ge", 0.2724, 0.4678, 0.9983], ["Ge", 0.4904, 0.2673, 0.0026], ["Ge", 0.7764, 0.9648, 0.001], ["Ge", 0.5273, 0.7175, 0.9931], ["Ge", 0.7259, 0.5033, 0.0018], ["Al", 0.7355, 0.5554, 0.7947], ["O", 0.2922, 0.7055, 0.526], ["O", 0.0701, 0.5118, 0.8871], ["O", 0.609, 0.2529, 0.6899], ["O", 0.1601, 0.7228, 0.5912], ["La", 0.4636, 0.7216, 0.8543], ["O", 0.2726, 0.849, 0.7304], ["O", 0.5745, 0.6154, 0.5478], ["O", 0.3163, 0.6244, 0.8991], ["O", 0.7978, 0.4799, 0.5715], ["O", 0.1394, 0.1265, 0.9796], ["Al", 0.6254, 0.7873, 0.7793], ["Al", 0.304, 0.6033, 0.7649], ["O", 0.0054, 0.4109, 0.7044], ["O", 0.9815, 0.2223, 0.6441], ["O", 0.3266, 0.2615, 0.4669], ["O", 0.7496, 0.8627, 0.7589], ["O", 0.7914, 0.4234, 0.9634], ["La", 0.9555, 0.4099, 0.5312], ["O", 0.1048, 0.8939, 0.6644], ["La", 0.9414, 0.6597, 0.8558], ["O", 0.9826, 0.6182, 0.5381], ["O", 0.3849, 0.902, 0.88], ["O", 0.0911, 0.4757, 0.5892], ["O", 0.1493, 0.6064, 0.7589], ["O", 0.394, 0.5091, 0.4619], ["O", 0.2244, 0.5484, 0.6553], ["La", 0.8367, 0.9678, 0.8238], ["O", 0.371, 0.1383, 0.5472], ["O", 0.1347, 0.131, 0.4443], ["Al", 0.9114, 0.1773, 0.6005], ["La", 0.184, 0.1492, 0.5196], ["O", 0.6718, 0.3341, 0.8832], ["O", 0.4701, 0.3786, 0.5275], ["La", 0.1365, 0.3475, 0.6568], ["O", 0.548, 0.7384, 0.7373], ["O", 0.5695, 0.4003, 0.6061], ["O", 0.3046, 0.9593, 0.9616], ["O", 0.8779, 0.0248, 0.6008], ["O", 0.859, 0.4929, 0.8174], ["O", 0.5769, 0.091, 0.8829], ["Al", 0.8584, 0.7497, 0.7524], ["O", 0.04, 0.9958, 0.8246], ["O", 0.5411, 0.884, 0.8068], ["O", 0.9455, 0.7718, 0.7949], ["La", 0.5413, 0.1672, 0.5105], ["Al", 0.3715, 0.5545, 0.6679], ["O", 0.7681, 0.2195, 0.4836], ["Al", 0.0384, 0.6254, 0.5883], ["O", 0.2643, 0.3032, 0.5981], ["O", 0.8698, 0.1545, 0.8653], ["O", 0.4316, 0.4135, 0.6786], ["La", 0.7611, 0.2073, 0.9245], ["O", 0.4886, 0.9729, 0.4759], ["Al", 0.5132, 0.7819, 0.634], ["O", 0.2928, 0.3812, 0.8779], ["O", 0.4534, 0.8722, 0.6748], ["La", 0.0904, 0.9316, 0.5971], ["O", 0.585, 0.6458, 0.4452], ["O", 0.3963, 0.3806, 0.9814], ["La", 0.6215, 0.5406, 0.7062], ["O", 0.8364, 0.8589, 0.8792], ["Al", 0.2216, 0.5036, 0.8985], ["O", 0.399, 0.4834, 0.7695], ["La", 0.0281, 0.4216, 0.7705], ["La", 0.6182, 0.0463, 0.7321], ["O", 0.1552, 0.9626, 0.5319], ["La", 0.9854, 0.509, 0.9492], ["O", 0.9294, 0.6988, 0.6165], ["O", 0.549, 0.2183, 0.957], ["O", 0.7794, 0.6142, 0.7476], ["O", 0.1198, 0.6431, 0.4411], ["O", 0.5011, 0.6353, 0.6543], ["Al", 0.3405, 0.1684, 0.5979], ["O", 0.2037, 0.325, 0.7927], ["La", 0.7575, 0.2794, 0.8185], ["Al", 0.2865, 0.2892, 0.8356], ["O", 0.3533, 0.5347, 0.5812], ["O", 0.737, 0.7839, 0.4854], ["O", 0.9815, 0.9496, 0.4665], ["La", 0.8468, 0.0072, 0.5203], ["La", 0.4629, 0.761, 0.5011], ["O", 0.1998, 0.4741, 0.9519], ["La", 0.3619, 0.2818, 0.7418], ["O", 0.7173, 0.0158, 0.9562], ["O", 0.5077, 0.5155, 0.8518], ["La", 0.8374, 0.2777, 0.6927], ["O", 0.6338, 0.4423, 0.782], ["Al", 0.3495, 0.3969, 0.4945], ["O", 0.9365, 0.7641, 0.7087], ["Al", 0.2347, 0.433, 0.5726], ["La", 0.1283, 0.7023, 0.6918], ["La", 0.7793, 0.6874, 0.5584], ["O", 0.3486, 0.6398, 0.7134], ["O", 0.4949, 0.7822, 0.9477], ["O", 0.8858, 0.8593, 0.9794], ["O", 0.0448, 0.9252, 0.9205], ["La", 0.2202, 0.7998, 0.9193], ["O", 0.3356, 0.7088, 0.8012], ["La", 0.4965, 0.3927, 0.9049], ["Al", 0.4119, 0.7848, 0.7173], ["O", 0.6598, 0.052, 0.5481], ["Al", 0.3079, 0.6898, 0.5776], ["O", 0.8734, 0.2836, 0.761], ["O", 0.9298, 0.8495, 0.5443], ["O", 0.5991, 0.1416, 0.4356], ["O", 0.7718, 0.2504, 0.6072], ["Al", 0.7286, 0.4023, 0.6101], ["O", 0.9144, 0.6843, 0.9249], ["O", 0.2157, 0.3977, 0.5216], ["O", 0.9655, 0.4497, 0.4654], ["O", 0.4257, 0.0912, 0.7464], ["O", 0.7436, 0.45, 0.6606], ["Al", 0.5197, 0.3115, 0.6509], ["O", 0.4142, 0.7867, 0.5941], ["O", 0.2643, 0.1447, 0.852], ["La", 0.0767, 0.0962, 0.8806], ["O", 0.2322, 0.2117, 0.6983], ["O", 0.4676, 0.1798, 0.628], ["O", 0.1218, 0.7565, 0.8585], ["Al", 0.4951, 0.4395, 0.8073], ["Al", 0.914, 0.8417, 0.924], ["O", 0.0975, 0.69, 0.9756], ["O", 0.9877, 0.1975, 0.5537], ["O", 0.3025, 0.8056, 0.4558], ["La", 0.6516, 0.0602, 0.617], ["La", 0.5024, 0.9909, 0.9337], ["O", 0.7532, 0.035, 0.6782], ["O", 0.2422, 0.0627, 0.6162], ["La", 0.8541, 0.8635, 0.6566], ["O", 0.6799, 0.1072, 0.7928], ["O", 0.9706, 0.2625, 0.9477], ["La", 0.1518, 0.8305, 0.7986], ["La", 0.0991, 0.7795, 0.5047], ["O", 0.6691, 0.6811, 0.8151], ["O", 0.6602, 0.8311, 0.623], ["La", 0.461, 0.0577, 0.8297], ["Al", 0.5028, 0.4873, 0.565], ["O", 0.4413, 0.294, 0.8183], ["La", 0.2726, 0.0143, 0.6849], ["O", 0.6173, 0.5946, 0.9781]]}, "definitions": "The barrier for holes is the channel's valence edge less the insulator's, and that for electrons is the insulator's conduction edge less the channel's. By our own rule, the glass's valence edge passes over one filled level for every 20 anions, which in oxides usually puts it 0.2 to 0.7 eV under the highest, and with nitrogen can put it further. Its conduction edge passes over up to as many empty levels that are spread over fewer than ten atoms.", "run_times": ["r²SCAN and HSE06 on the channel's crystal in our DFT code (8 atoms): 44 s on 16 vCPUs (Intel Xeon).", "melt, quench and vibrations of the glass with PET-MAD, 6 runs (100 atoms): 806 to 864 s each on 4 vCPUs (Intel Xeon).", "r²SCAN relaxation of the glass in our DFT code, 6 runs (100 atoms): 93 to 363 s each on 16 vCPUs (AMD EPYC, Intel Xeon).", "levels of the glass in our DFT code, once with HSE06 and twice with dielectric-dependent PBE0, 6 runs (100 atoms): 216 to 385 s each on 16 vCPUs (AMD EPYC).", "melt and quench of the insulator on the channel with PET-MAD, 10 runs (229 atoms): 502 to 1,513 s each on 16 vCPUs (AMD EPYC, Intel Xeon).", "r²SCAN relaxation of the stack in our DFT code, 10 runs (229 atoms): 319 to 1,309 s each on 16 vCPUs (AMD EPYC, Intel Xeon)."]}